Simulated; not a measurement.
{"formula": "VTe2", "space_group": "P6_3/mmc", "property": "relaxed structure and formation energy", "method": {"name": "r²SCAN+rVV10", "program": "dft", "known_error": "On layered crystals in our tests, it missed measured formation enthalpies by 0.08 eV per atom and volumes by 1.9% on average. Its competing phases and elements may have used any of our builds. Put on one zero, their energies agreed within 0.13 meV per atom in nine of ten, but about one magnetic run in fifty ended in another state."}, "notes": ["A learned potential took the relaxation's first steps, and DFT finished it. No distortion of lower symmetry was looked for, except any that an order of spins or orbitals brings, so the crystal may be unstable against one.", "The hull is built from a list of measured and predicted phases of these elements, in the same method. Most of those were relaxed by a learned potential and then loosely by DFT, which in a few left the potential's cell as it was.", "In our tests the cohesive energies of 22 transition metals missed by 0.4 eV per atom on average, and a compound carries its elements' errors in proportion.", "The states at the Fermi level are averaged over about 0.1 eV.", "A label such as V1 counts that element's sites, in the structure's order.", "The formation energy is relative to bcc V and trigonal Te.", "r²SCAN+rVV10 can give a metal moments that are too large, or that the real one lacks, and can choose the wrong order.", "r²SCAN's large moments on V made several metals' volumes over 5% too large in our tests."], "caution": "Some of these results are doubtful; see the notes after them.", "values": {"formation_energy_eV_per_atom": -0.426, "energy_above_hull_meV_per_atom": 121, "cohesive_energy_eV_per_atom": 3.74, "band_gap_eV": 0.0, "states_at_fermi_level_per_eV_per_atom": 0.42, "unenhanced_sommerfeld_coefficient_mJ_per_K2_per_mol_of_atoms": 0.99, "density_g_per_cm3": 6.59, "volume_Å3_per_atom": 25.73, "magnetic_order": "ferrimagnetic", "kind_of_order_is_decided_in_this_method": false, "net_moment_μB_per_formula_unit": 0.09, "formation_energy_with_spin_orbit_eV_per_atom": -0.423, "band_gap_with_spin_orbit_eV": 0.0, "states_at_fermi_level_with_spin_orbit_per_eV_per_atom": 0.43, "dimensions_of_bonding": 2, "is_polar": false, "nearest_neighbours_Å": {"V–Te": 2.71}, "neighbours": {"V1": "6 Te at 2.71 Å [VTe₆ octahedron, angles 86 to 94°]", "V2": "6 Te at 2.72 Å [VTe₆ trigonal prism]", "Te1": "3 V at 2.71 Å", "Te2": "3 V at 2.72 Å"}, "shortest_distances_of_other_pairs_Å": {"V–V": 3.7}, "lowest_mixture_of_other_formulas": [{"formula": "V5Te8", "space_group": "C2/m", "share_of_atoms": 0.867, "formation_energy_eV_per_atom": -0.555, "structure_is_from": "the Materials Project"}, {"formula": "Te", "share_of_atoms": 0.133}], "energy_above_that_mixture_meV_per_atom": 55}, "measured": ["Measured on VTe2 (C2/m): volume 24.47 Å³/atom (diffraction)."], "structure": {"cell": {"a": 3.698, "c": 26.074}, "sites": [["V", "2a", 0, 0, 0], ["V", "2b", 0, 0, 0.25], ["Te", "4f", "1/3", "2/3", 0.064], ["Te", "4f", "1/3", "2/3", 0.6854]], "relaxed_in": "r²SCAN+rVV10", "before_relaxation": {"source": "a guess, made by putting other elements into a known structure and scaling its cell", "space_group": "P6_3/mmc", "cell": {"a": 3.772, "c": 26.735}, "sites": [["V", "2a", 0, 0, 0], ["V", "2b", 0, 0, 0.25], ["Te", "4f", "1/3", "2/3", 0.066], ["Te", "4f", "1/3", "2/3", 0.6837]]}}, "notes_on_the_results": {"notes": ["The values with spin–orbit coupling rest on a further run, with no atom moved and the spins started along c. All the others leave it out. The coupling's change in the states at the Fermi level is only rough, above all near a band's edge, since its tetrahedra aren't corrected for the bands' curvature.", "Another order lies about as low in the rougher runs, and the net moment is small, so the kind of order isn't decided.", "Through its 6 Te, each V shares edges with 6 V.", "The strongest bonds, judged by their lengths, form layers, and the shortest contact between those is Te–Te at 3.82 Å.", "The crystal lies 121 meV per atom above another structure of this formula, one built by analogy with a form of MnTe₂, in space group Pa-3. That structure has a formation energy of −0.547 eV per atom and 25.7 Å³ per atom, and is listed with 12 atoms in its primitive cell. On its own mesh of k-points, that structure's gap is 0.5 eV in r²SCAN+rVV10 (a full calculation may find another magnetic order, and a gap that differs by about 1 eV).", "Another structure of this formula, one from the Materials Project in space group P-3m1, lies 17 meV per atom below the crystal.", "In its magnetic order, a distortion strains the crystal by up to 1.5% and shifts atoms by up to 0.04 Å, which is averaged out in the structure that is given. Before that averaging, V1 has 6 Te (2 at 2.69 and 4 at 2.72 Å).", "The search for the ground state has two passes, and its times and messages cover both. That descent is used where it ends clearly lower. The competing phases had no such descent, so a magnetic one may have a lower state too, which would raise the crystal against it.", "The filling of the orbitals can lower the symmetry, and so split sites and k-points that would be equivalent. The space group, polarity and names of k-points here are those of the structure with any slight distortion averaged out. To within 0.01 Å, the relaxed atoms themselves have the space group P2_1/m."]}, "run_times": {"relaxation_and_ground_state": ["The learned potential PET-OMat, first guess at the structure, which DFT may not use (12 atoms): 12 s on 4 vCPUs (AMD EPYC).", "r²SCAN+rVV10 single point, 2 runs (12 atoms): 9 s (49 k-points, spin-polarised) and 14 s (200 k-points, light settings) on 4 vCPUs (AMD EPYC).", "r²SCAN+rVV10 single point, 4 runs (spin-polarised, light settings): from 24 s (24 atoms, 100 k-points) to 69 s (48 atoms, 72 k-points) on 16 vCPUs, summing to 2.6 min.", "r²SCAN+rVV10 relaxation, 5 runs (12 atoms, spin-polarised): from 2.6 min (384 k-points, 7 steps) to 10 min (242 k-points, 13 steps) on 16 vCPUs, summing to 27 min.", "r²SCAN+rVV10 relaxation (12 atoms, 120 k-points, spin-polarised, 7 steps): 15 min on 4 vCPUs (Intel Xeon).", "r²SCAN+rVV10 single point, 4 runs (12 atoms, spin-polarised, light settings): from 12 s (200 k-points) to 48 s (288 k-points) on 16 vCPUs (AMD EPYC), summing to 2.0 min.", "r²SCAN+rVV10 single point, 4 runs (12 atoms, spin-polarised, light settings): from 86 s to 3.3 min (both of those: 120 k-points) on 4 vCPUs (Intel Xeon), summing to 9.0 min.", "r²SCAN+rVV10 relaxation, 4 runs (spin-polarised): from 99 s (48 atoms, 28 k-points, 7 steps) to 8.4 min (48 atoms, 96 k-points, 6 steps) on 16 vCPUs, summing to 14 min.", "r²SCAN+rVV10 relaxation, 4 runs (12 atoms, spin-polarised): from 2.3 min (120 k-points, 6 steps) to 9.3 min (242 k-points, 9 steps) on 4 vCPUs (Intel Xeon), summing to 22 min.", "r²SCAN+rVV10 relaxation, 5 runs (spin-polarised): from 1.9 min (12 atoms, 364 k-points, 4 steps) to 10 min (24 atoms, 60 k-points, 8 steps) on 16 vCPUs (Intel Xeon), summing to 22 min.", "r²SCAN+rVV10 single point, 9 runs (light settings): from 24 s (12 atoms, 120 k-points) to 5.4 min (48 atoms, 36 k-points, spin-polarised) on 4 vCPUs (Intel Xeon), summing to 18 min.", "r²SCAN+rVV10 search for the lowest filling of the orbitals, 4 runs (12 atoms, spin-polarised, light settings): from 2.3 min (120 k-points) to 3.9 min (144 k-points) on 4 vCPUs (Intel Xeon), summing to 11 min.", "r²SCAN+rVV10 single point with band energies (12 atoms, 364 k-points, bands at 256 k-points, spin-polarised): 80 s on 16 vCPUs (Intel Xeon).", "r²SCAN+rVV10 single point with density of states (12 atoms, 70 k-points, 560-point k-mesh for the density of states, spin-polarised): 2.8 min on 4 vCPUs (Intel Xeon).", "r²SCAN+rVV10+SOC single point with density of states (12 atoms, 70 k-points, 560-point k-mesh for the density of states): 2.6 min on 16 vCPUs (Intel Xeon).", "Together these used 25 vCPU-hours."]}}